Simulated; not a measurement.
{"formula": "Na2Ti(BO3)2", "space_group": "C2/m", "property": "orbital make-up of the electronic states", "method": {"name": "r²SCAN, with Löwdin's projections of the states", "program": "our DFT code", "known_error": "In our tests on 61 crystals, our DFT code and VASP agreed within 0.05 eV on a centre and 1 point on a share nine times in ten, but another choice of orbitals often changes a share by 10 to 60% of itself, and typically moves a centre by 0.1 eV, or by 0.3 for an early metal's d and 0.7 for a metal's p."}, "notes": ["Our DFT code projects the states on free atoms' orbitals, made orthogonal by Löwdin's method, and our own script averages over energy, so counts and shares are approximate.", "A shell's centre is the mean energy of the middle 80% of its filled states, over all its element's atoms, and its marks are the means around their 10% and 90% points. Its count includes its share of the bonds, so a formally empty shell has one too.", "What a shell has below the lowest energy that is counted, as in the 2s bands of N, O and F, is left out, so its count can be short.", "Energies are from the valence-band top, and states are counted down to −12 eV. A shell may have gaps between its marks, so its centre is a mean and needn't be a level. Weight in a distant band can pull a mark far out, and the centre too.", "The shares of the highest filled and the lowest empty state are means over any states that are degenerate with them. Those within 0.3 eV can differ, since a flatter band nearby can outweigh that state.", "The rest of the states lies in shells that aren't named, such as most elements' outer s, or in no orbital, as between the atoms. Most metals' empty p shells aren't projected on, so their neighbours' counts and shares take in part of that weight.", "The remaining notes are on the crystal's structure and ground state.", "The gap in r²SCAN is typically 20 to 30% too narrow, by our tests."], "values": {"filled_shells": {"Ti 3d": {"electrons_per_atom": 2.0, "centre_eV": -4.02, "lower_mark_eV": -6.6, "upper_mark_eV": -1.6}, "B 2p": {"electrons_per_atom": 1.0, "centre_eV": -4.81, "lower_mark_eV": -5.9, "upper_mark_eV": -3.0}, "O 2p": {"electrons_per_atom": 5.0, "centre_eV": -3.07, "lower_mark_eV": -6.1, "upper_mark_eV": -0.8}}, "shares_within_0.3_eV_of_the_valence_band_top_percent": {"O 2p": 98, "Ti 3d": 1, "the rest": 1}, "shares_within_0.3_eV_of_the_conduction_band_bottom_percent": {"Ti 3d": 86, "O 2p": 8, "B 2p": 4, "the rest": 3}, "shares_of_the_highest_filled_state_percent": {"O 2p": 99, "the rest": 1}, "shares_of_the_lowest_empty_state_percent": {"Ti 3d": 89, "B 2p": 6, "O 2p": 3, "the rest": 3}}, "structure": {"cell": {"a": 8.514, "b": 5.078, "c": 5.912, "beta": 118.1}, "sites": [["Na", "4i", 0.1982, 0, 0.6461], ["Ti", "2a", 0, 0, 0], ["B", "4i", 0.4315, 0, 0.2154], ["O", "4i", 0.2539, 0, 0.1382], ["O", "8j", 0.0245, 0.2674, 0.2559]], "relaxed_in": "r²SCAN", "starting_structure": "a calculated one from the Alexandria database"}, "ground_state": {"method": "r²SCAN", "program": "our DFT code", "energy_above_hull_meV_per_atom": 8, "magnetic_order": "none"}, "run_times": {"this_property": ["Our DFT code, r²SCAN single point with density of states (11 atoms, 180 k-points, 1,859-point k-mesh for the density of states): 17 s on 16 vCPUs (Intel Xeon)."]}}